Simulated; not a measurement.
{"formula": "Cs3U2Ge2O11", "space_group": "P2_1/c", "property": "relaxed structure and formation energy", "method": {"name": "r²SCAN+U (U = 1 eV on uranium)", "program": "dft", "known_error": "On oxides and halides of Ce and uranium in our tests, it missed measured formation enthalpies by 0.04 eV per atom on average."}, "notes": ["The values with spin–orbit coupling rest on a further run, with no atom moved and the spins started along c. All the others leave it out.", "The hull is built from a list of measured and predicted phases of these elements, in the same method. Most of those were relaxed by a learned potential and then loosely by DFT, which in a few left the potential's cell as it was.", "The energies of the metals with a U, and of O₂, F₂ and Cl₂, each have a shift that is fitted to measured formation enthalpies.", "A label such as Cs1 counts that element's sites, in the structure's order.", "The formation energy is relative to bcc Cs, uranium's fitted energy, diamond Ge and O₂'s fitted energy.", "Our list of phases has no other structure of this formula, so none was compared.", "The moments on uranium are the spins alone, without the orbital moment, which opposes the spin and is usually as large or larger. The real moments on uranium, and their order, may be quite different, or they may vanish.", "Uranium has no stable isotope, so this crystal is radioactive.", "The formation energy isn't corrected for spin–orbit coupling.", "In our tests on UO₂, CeO₂ and CeF₃, the gap in r²SCAN+U was about 1 to 3 eV too narrow (against the measured gaps in Chen and Kaltsoyannis, J. Phys. Chem. C 126, 11426, 2022; Lukens et al., Chemical Science, 2023; and Itoh et al., Journal of Luminescence, 2009).", "With spin–orbit coupling a gap in r²SCAN+U is usually too narrow, so it needn't be nearer the real one than the gap without.", "r²SCAN+U can choose the wrong magnetic order, or give one to a crystal that really has none."], "caution": "Some of these results are doubtful; see the notes after them.", "values": {"formation_energy_eV_per_atom": -2.648, "energy_above_hull_meV_per_atom": 0, "band_gap_eV": 1.64, "gap_is_direct": true, "least_direct_gap_eV": 1.64, "density_g_per_cm3": 5.74, "volume_Å3_per_atom": 19.22, "magnetic_order": "ferromagnetic", "kind_of_order_is_decided_in_this_method": false, "net_moment_μB_per_formula_unit": 1.0, "band_gap_with_spin_orbit_eV": 1.39, "dimensions_of_bonding": 3, "is_polar": false, "nearest_neighbours_Å": {"Ge–O": 1.74, "U–O": 1.84, "Cs–O": 2.91}, "neighbours": {"Cs1": "10 O at 2.99 to 3.74 Å [1 more O at 4.09 Å]", "Cs2": "9 O at 2.91 to 3.76 Å and 3 Ge (1 at 3.62, 1 at 3.67 and 1 at 3.77 Å) [1 more O at 4.08 Å]", "Cs3": "7 O at 2.91 to 3.43 Å [1 more O at 4.01 Å]", "U1 and U2": "6 O (2 at 1.84 to 1.85 and 4 at 2.22 to 2.28 Å, the nearest two 180° apart) [UO₆ octahedron, uneven bonds]", "U3": "6 O at 2.01 to 2.25 Å [UO₆ octahedron, uneven bonds, angles 85 to 94°]", "Ge1 and Ge2": "4 O at 1.74 to 1.78 Å [GeO₄ tetrahedron, angles 106 to 114°]", "O1": "2 U at 2.07 and 2.22 Å (140° apart) and 2 Cs at 3.18 and 3.42 Å", "O2": "1 Ge at 1.75 Å, 1 U at 2.28 Å and 3 Cs (1 at 3.36, 1 at 3.40 and 1 at 3.42 Å)", "O3 and O5": "1 Ge at 1.75 Å, 1 U at 2.21 to 2.23 Å and 2 Cs (1 at 2.91 to 3.07 and 1 at 3.44 to 3.70 Å)", "O4": "1 Ge at 1.75 Å, 1 U at 2.25 Å and 2 Cs at 3.13 and 3.43 Å", "O6": "2 Ge at 1.78 Å (130° apart) and 2 Cs at 3.06 and 3.19 Å", "O7": "2 U at 2.01 and 2.26 Å (143° apart) and 1 Cs at 3.12 Å", "O8": "1 U at 1.85 Å and 3 Cs (1 at 3.03, 1 at 3.04 and 1 at 3.16 Å)", "O9": "1 Ge at 1.74 Å, 1 U at 2.25 Å and 1 Cs at 2.99 Å", "O10": "1 Ge at 1.76 Å, 1 U at 2.25 Å and 3 Cs (1 at 2.94, 1 at 3.38 and 1 at 3.62 Å)", "O11": "1 U at 1.84 Å and 3 Cs (1 at 2.91, 1 at 3.17 and 1 at 3.76 Å)"}, "shortest_distances_of_other_pairs_Å": {"Ge–Ge": 3.23, "U–Ge": 3.56}, "lowest_mixture_of_other_formulas": [{"formula": "Cs4UGe8O20", "space_group": "P2_1/c", "share_of_atoms": 0.458, "formation_energy_eV_per_atom": -2.164, "structure_is_from": "the Materials Project"}, {"formula": "Cs2UO4", "space_group": "I4/mmm", "share_of_atoms": 0.292, "formation_energy_eV_per_atom": -2.807, "structure_is_from": "the Materials Project"}, {"formula": "CsU2O6", "space_group": "P-1", "share_of_atoms": 0.25, "formation_energy_eV_per_atom": -3.194, "structure_is_from": "the Materials Project"}], "energy_above_that_mixture_meV_per_atom": -39}, "structure": {"cell": {"a": 7.136, "b": 12.644, "c": 15.878, "beta": 104.98}, "sites": [["Cs", "4e", 0.0057, 0.1724, 0.4252], ["Cs", "4e", 0.4438, 0.6482, 0.3317], ["Cs", "4e", 0.486, 0.1544, 0.9094], ["U", "2a", 0, 0, 0], ["U", "2d", 0.5, 0, 0.5], ["U", "4e", 0.1511, 0.5561, 0.7591], ["Ge", "4e", 0.0493, 0.2072, 0.1618], ["Ge", "4e", 0.3025, 0.0788, 0.6744], ["O", "4e", 0.0775, 0.5859, 0.6266], ["O", "4e", 0.0854, 0.645, 0.4331], ["O", "4e", 0.0929, 0.7242, 0.782], ["O", "4e", 0.1607, 0.031, 0.7412], ["O", "4e", 0.1897, 0.1143, 0.2325], ["O", "4e", 0.2072, 0.2022, 0.6281], ["O", "4e", 0.2359, 0.5242, 0.8877], ["O", "4e", 0.2545, 0.0458, 0.0205], ["O", "4e", 0.3064, 0.5101, 0.0914], ["O", "4e", 0.4591, 0.5999, 0.7626], ["O", "4e", 0.461, 0.1438, 0.4936]], "relaxed_in": "r²SCAN+U (U = 1 eV on uranium)", "before_relaxation": {"source": "a calculated one from the Materials Project", "space_group": "P2_1/c", "cell": {"a": 7.203, "b": 12.766, "c": 16.04, "beta": 104.9}, "sites": [["Cs", "4e", 0.0066, 0.173, 0.4251], ["Cs", "4e", 0.4452, 0.6492, 0.3343], ["Cs", "4e", 0.4859, 0.1545, 0.909], ["U", "2a", 0, 0, 0], ["U", "2d", 0.5, 0, 0.5], ["U", "4e", 0.1518, 0.5548, 0.7592], ["Ge", "4e", 0.0491, 0.2081, 0.1614], ["Ge", "4e", 0.3029, 0.0774, 0.6741], ["O", "4e", 0.0788, 0.5838, 0.6289], ["O", "4e", 0.0825, 0.6457, 0.434], ["O", "4e", 0.0946, 0.7216, 0.7835], ["O", "4e", 0.157, 0.0296, 0.7396], ["O", "4e", 0.187, 0.1145, 0.233], ["O", "4e", 0.21, 0.2019, 0.6281], ["O", "4e", 0.24, 0.5229, 0.8865], ["O", "4e", 0.2571, 0.045, 0.019], ["O", "4e", 0.3068, 0.5107, 0.0901], ["O", "4e", 0.4583, 0.5968, 0.762], ["O", "4e", 0.4618, 0.1449, 0.4937]]}}, "notes_on_the_results": {"notes": ["DFT reaches this structure both by itself and after a learned potential has taken the relaxation's first steps. No distortion of lower symmetry was looked for, except any that an order of spins or orbitals brings, so the crystal may be unstable against one.", "The lowest orders that were compared lie within 1 meV per magnetic atom of each other, so in this method the crystal would order only below about 10 K, if at all, unless other pairs of spins couple more strongly.", "Through their 6 O, U1 and U2 each share corners with 2 U (U–O–U 140 to 143°) and 2 Ge. Through its 6 O, U3 shares corners with 2 U (U–O–U 140 to 143°) and 4 Ge. Through its 4 O, each Ge shares corners with 3 U and 1 Ge (Ge–O–Ge 130°). That count leaves out Cs.", "The relaxed crystal is itself among the listed phases, one from the Materials Project, and the Materials Project or the COD lists a sample in its space group.", "The magnetic order is undecided, since the lowest states are too close to rank with confidence.", "Occupations of the f shells' natural orbitals, out of 1 for each spin, with U = 1 eV on uranium: U1, 0.51, 0.24, 0.23, 0.14, 0.12, 0.07, 0.00 in both spins; U2, 0.53, 0.23 × 2, 0.13, 0.12, 0.06, 0.00 in both spins; U3, majority 1.00, 0.31, 0.18, 0.17, 0.09, 0.08, 0.06 and minority 0.24, 0.14 × 2, 0.08 × 2, 0.05, 0.00. These 5f orbitals are found without spin–orbit coupling, which would mix them, so the real states are combinations of them.", "The electrons with a U may settle in several states, and this is the lowest that a search found in this cell.", "The band gap is direct, at the zone-boundary point k = (0.5, 0, 0). Both edges of the gap belong to the majority spin. Here k is in the reciprocal axes of the conventional cell.", "Its band edges weren't searched for again with spin–orbit coupling, so its gap with that may be too wide."]}, "run_times": {"relaxation_and_ground_state": ["The learned potential PET-OMat, first guess at the structure, which DFT may not use (72 atoms): 14 s on 4 vCPUs (Intel Xeon).", "r²SCAN+U single point, 24 runs (spin-polarised): from 35 s (72 atoms, 4 k-points, light settings) to 8.4 min (144 atoms, 4 k-points, light settings) on 16 vCPUs, summing to 71 min.", "r²SCAN+U single point (72 atoms, 4 k-points, light settings): 1.7 min on 4 vCPUs (Intel Xeon).", "r²SCAN+U single point, 2 runs (72 atoms, 36 k-points, spin-polarised): 12 to 21 min each on 32 vCPUs (Intel Xeon).", "r²SCAN+U search for the lowest filling of the orbitals, 3 runs (72 atoms, 2 k-points, spin-polarised, light settings): 55 s to 11 min each on 16 vCPUs, summing to 20 min.", "r²SCAN+U relaxation, 2 runs (72 atoms, spin-polarised): 15 min (4 k-points, 7 steps) and 17 min (8 k-points, 14 steps) on 16 vCPUs.", "r²SCAN+U single point with band energies (72 atoms, 36 k-points, bands at 33 k-points, spin-polarised): 8.4 min on 32 vCPUs (Intel Xeon).", "r²SCAN+U single point with band energies, 2 runs (72 atoms, spin-polarised): 2.9 min (4 k-points, bands at 13 k-points) and 13 min (36 k-points, bands at 10 k-points) on 16 vCPUs.", "r²SCAN+U+SOC single point with band energies (72 atoms, 4 k-points, bands at 13 k-points): 31 min on 32 vCPUs (Intel Xeon).", "Together these used 76 vCPU-hours."]}}